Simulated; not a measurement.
{"formula": "CaPt2", "space_group": "Fd-3m", "property": "surface energy and work function", "of": {"face": "(1 1 0)", "termination": "half a plane of Pt, with CaPt at 1.35 Å beneath it as cut"}, "method": {"name": "r²SCAN on a slab", "program": "dft", "known_error": "In our r²SCAN tests, work functions were 0.2 eV too low on average and up to 0.7 (37 faces of 16 crystals), and five elements' mean surface energies within 21% of measurement; compounds' are untested."}, "notes": ["The surface stress is rough: in our test on one face of a metal, it went from 0.8 to 1.9 N/m with the mesh and the thickness.", "The cut leaves half of one plane on each side, and a face that ends in a whole plane can have very different values.", "The cut breaks 33.8 Ca–Pt (3.17 Å), 14.5 Pt–Pt (2.71 Å) and 4.8 Ca–Ca (3.31 Å) bonds per nm², for the two new faces together.", "The slab is bare and stoichiometric. A learned potential (PET-OMat) chose its cut and starting positions, from which r²SCAN relaxed it. A reconstruction may have been missed, and no other thickness was tried.", "The values leave out spin–orbit coupling."], "values": {"surface_energy_J_per_m2": 1.48, "work_function_eV": 4.07, "tensile_surface_stress_averaged_over_directions_N_per_m": 1.5, "outer_atoms_move_out_from_slab_middle_A": {"Pt": -0.19}}, "structure": {"origin_choice": 2, "cell": {"a": 7.652}, "sites": [["Ca", "8a", 0.125, 0.125, 0.125], ["Pt", "16d", 0.5, 0.5, 0.5]], "relaxed_in": "r²SCAN", "starting_structure": "a calculated one from the Materials Project", "slab": {"atoms": 30, "thickness_A": 13.5, "surface_cell": {"a": 5.41, "b": 7.65, "gamma": 90.0}}}, "ground_state": {"method": "r²SCAN", "program": "dft", "energy_above_hull_meV_per_atom": 0, "magnetic_order": "none"}, "notes_on_the_results": {"notes": ["Another cut of this face gives 1.54 J/m², as the mean of its two sides."]}, "run_times": {"this_property": ["The learned potential PET-OMat, first guess at the structure, which DFT may not use (6 atoms): 10 s on 4 vCPUs (Intel Xeon).", "The learned potential PET-OMat, screening and relaxations of candidate slabs, 3 runs (at most 112 atoms): from 34 s (1 face) to 1.9 min (7 faces) on 16 vCPUs (Intel Xeon), summing to 3.0 min.", "r²SCAN relaxation in a fixed cell, 3 runs (cell with vacuum): from 4 s (24 atoms, 49 k-points, 4 steps) to 5 s (48 atoms, 28 k-points, 6 steps) on one H100 GPU, summing to 14 s.", "r²SCAN relaxation in a fixed cell, 4 runs (cell with vacuum): from 35 s (30 atoms, 35 k-points, 4 steps) to 72 s (30 atoms, 35 k-points, 5 steps) on 16 vCPUs (AMD EPYC), summing to 3.5 min.", "r²SCAN single point, 7 runs: from 26 s (6 atoms, 1,500 k-points) to 3.1 min (48 atoms, 64 k-points, cell with vacuum) on 4 vCPUs, summing to 9.3 min.", "r²SCAN single point (48 atoms, 60 k-points, cell with vacuum): 5 s on one H100 GPU.", "r²SCAN single point, 5 runs: from 40 s (12 atoms, 850 k-points) to 1.8 min (30 atoms, 80 k-points, cell with vacuum) on 16 vCPUs (AMD EPYC), summing to 5.8 min.", "Together these used 3.9 vCPU-hours and 19 s of an H100.", "These runs were for 7 cuts of its faces together."]}}